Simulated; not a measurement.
{"formula": "Sr2YIrO6", "space_group": "Fm-3m", "property": "magnetic ordering temperature, exchange couplings and magnons", "method": {"name": "r²SCAN linear response, with a classical Monte Carlo", "program": "The DFT code and UppASD 6.0.2"}, "notes": ["These values belong to the calculated collinear order, which may well not be the real one, and another order would have others.", "The spins are turned slightly, with all the electrons free to relax, and the energy is mapped on E = −Σ J e·e over pairs of unit vectors, so a positive J favours parallel spins.", "The Curie–Weiss temperature is much rougher than an ordering temperature, and can have the wrong sign where couplings compete.", "A coupling's neighbours are the number of such pairs that an atom of its first site has, on average.", "The values leave out spin–orbit coupling.", "The remaining notes are on the crystal's structure and ground state.", "Without a U, r²SCAN can turn an insulating oxide or halide with moments into a metal.", "The magnetic orders were compared without spin–orbit coupling, which is strong on Ir, and can change which is lowest.", "r²SCAN can give a metal moments that are too large, or that the real one lacks, and can choose the wrong order."], "caution": "Some of these results are doubtful; see the notes after them.", "structure": {"cell": {"a": 8.234}, "sites": [["Sr", "8c", 0.25, 0.25, 0.25], ["Y", "4a", 0, 0, 0], ["Ir", "4b", 0.5, 0.5, 0.5], ["O", "24e", 0.2641, 0, 0]], "relaxed_in": "r²SCAN", "starting_structure": "a calculated one from the Open Quantum Materials Database"}, "values": {"curie_temperature_K": 206, "mean_field_temperature_K": 297, "curie_weiss_temperature_K": 297, "model_keeps_the_order": true, "magnon_bandwidth_meV": 131, "spin_wave_stiffness_meV_Å2": 270, "exchange_stiffness_pJ_per_m": 1.6, "mean_spins_with_what_they_induce_μB": {"Ir": 2.0}, "chief_couplings": [{"pair": "Ir–Ir", "distance_Å": 5.82, "neighbours": 12, "J_meV": 8.6}, {"pair": "Ir–Ir", "distance_Å": 8.23, "neighbours": 6, "J_meV": -3.5}, {"pair": "Ir–Ir", "distance_Å": 10.08, "neighbours": 24, "J_meV": -0.19}]}, "ground_state": {"method": "r²SCAN", "program": "dft", "energy_above_hull_meV_per_atom": 33, "magnetic_order": "ferromagnetic"}, "notes_on_the_results": {"notes": ["An oxide or a halide without a gap is often a false metal, whose couplings can be far from the real crystal's.", "In this calculation it is a metal. The moment on O (0.13 μB) counts as induced, and not as a spin. Induced moments are by Hirshfeld's partitioning.", "All of one atom's couplings add up to: Ir +76.7 meV. The model fades them out between 12 and 24 Å, and each sum is of the faded ones, though the chief couplings are given whole.", "In the model this order is stable against every small turn, so no spiral, canting or other order lies lower.", "The magnons are from linear spin-wave theory without anisotropy. The higher magnons would be broadened by the electrons' spin flips.", "The response is on a k-mesh of 729 points, with a smearing of 0.1 eV.", "A metal's distant couplings converge slowly. In our test on 142 metals of up to 16 atoms, by the force theorem, a k-mesh 1.5 times as fine, with the couplings faded out by 36 Å, changed the mean-field temperature by a median 1%. It changed those stiffnesses and magnon speeds that we would give as values by a median 3%, and one in ten by over 14%, and it reversed the order's stability against small turns in 9 of the metals.", "The remaining notes are on the crystal's structure and ground state.", "The crystal lies 33 meV per atom above another structure of this formula, one from the Materials Project in space group P2_1/c.", "The Ir ions lie on a symmetry axis and, by a rough count from the net moment, may have their d level partly filled. Uniform strains that split it led to no clearly lower state, but no run started from a Jahn–Teller distortion that alternates from ion to ion. So r²SCAN could have missed a gap that needs such a distortion, or an order of the orbitals or charges.", "Spin–orbit coupling takes the ground state's density of states at the Fermi level from 0.28 to 0.22 per eV per atom.", "By the formula's charges, its Ir has four 5d electrons, and in an octahedron spin–orbit coupling usually leaves such an ion with no moment (J = 0). So the real crystal may well have no moments on Ir, and no order of them. In our tests K₂OsBr₆ and Ba₂YIrO₆ kept their moments even with the coupling, though both are really non-magnetic (Warzanowski et al., doi:10.1103/PhysRevB.108.125120, 2023; and Hammerath et al., arXiv:1707.06027, 2017)."]}, "run_times": {"this_property": ["r²SCAN single point with exchange couplings (10 atoms, 9×9×9 k-mesh, spin-polarised): 3.2 min on 4 vCPUs (Intel Xeon).", "UppASD, classical Heisenberg Monte Carlo temperature scan with the model's ground state and spin waves (1 spin and 190 couplings per cell, supercells of some thousands of spins): 3.2 min on 2 vCPUs (AMD EPYC).", "Together these used 19 vCPU-minutes."]}}